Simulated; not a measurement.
{"formula": "FeCrGeSe4", "space_group": "P4_122", "property": "magnetic ground state among collinear orders", "method": {"name": "r²SCAN", "program": "dft", "known_error": "On metals of V to Ni other than oxides and halides in our tests, it told rightly whether a magnet has a net moment or is an antiferromagnet in 82 of 96, made strong magnets' net moments 14% too large on average, and gave moments to 13 of 22 that have no magnetic order. Its competing phases and elements may have used any of our builds. Put on one zero, their energies agreed within 0.13 meV per atom in nine of ten, but about one magnetic run in fifty ended in another state."}, "notes": ["The moments are spins alone, and a site's is that within a sphere whose radius is about 0.4 of its atom's shortest bond.", "A label such as Se1 counts that element's sites, in the structure's order.", "Moments that are too large can reverse the polarisation's sign, as they do in iron.", "In our tests r²SCAN made most magnetic metals' net moments too large, a few by over half. A weak moment can be several times too large, and even a large one may not be real.", "Without a U, r²SCAN can turn an insulating sulfide or selenide with moments into a metal, as r²SCAN did GaV₄S₈ in our tests, though most such metals had no gap in HSE06 either."], "caution": "Some of these results are doubtful; see the notes after them.", "structure": {"cell": {"a": 7.515, "c": 10.703}, "sites": [["Fe", "4c", 0.2517, 0.2517, 0.375], ["Cr", "4a", 0, 0.2457, 0], ["Ge", "4b", 0.5, 0.2452, 0], ["Se", "8d", 0.0098, 0.2404, 0.7621], ["Se", "8d", 0.2395, 0.482, -0.0017]], "relaxed_in": "r²SCAN", "starting_structure": "a calculated one from the Open Quantum Materials Database"}, "values": {"magnetic_order": "ferromagnetic", "kind_of_order_is_decided_in_this_method": true, "net_moment_μB_per_formula_unit": 6.16, "magnetisation_T": 0.48, "site_moments_μB": {"Fe": 3.2, "Cr": 2.88, "Ge": -0.06, "Se1": -0.08, "Se2": -0.06}, "spin_polarisation_at_fermi_level_percent": -7, "list_of_orders": [{"order": "parallel spins", "energy_meV_per_magnetic_atom": 0}, {"order": "spins opposed in none of the Cr–Cr pairs at 3.74 Å, half of the Cr–Fe pairs at 4.40 Å and half at 4.43 Å", "energy_meV_per_magnetic_atom": 7.1}, {"order": "spins opposed in all of the Cr–Cr pairs at 3.74 Å, half of the Cr–Fe pairs at 4.40 Å and 3/4 at 4.43 Å", "energy_meV_per_magnetic_atom": 18.7}, {"order": "Cr opposed to Fe (spins opposed in none of the Cr–Cr pairs at 3.74 Å, all of the Cr–Fe pairs at 4.40 Å and all at 4.43 Å)", "energy_meV_per_magnetic_atom": 19.0}]}, "ground_state": {"method": "r²SCAN", "program": "dft", "energy_above_hull_meV_per_atom": 78}, "notes_on_the_results": {"notes": ["By their coarse meshes of k-points, the list's energies can be several meV off.", "The polarisation is averaged over about 0.1 eV, and is negative since it favours the minority spin.", "This is the lowest state found from 11 collinear starts. The list's distances and energies, per Fe or Cr atom, are from rougher runs with fewer k-points, on the structure relaxed from parallel spins. With the two compared states relaxed and with the full k-points, the best other state lies 4.5 meV per Fe or Cr atom higher. The list leaves out further states, from +18.8 up.", "It isn't a half-metal: the majority spin has a gap of 0.40 eV, but the Fermi level lies 0.27 eV above it."]}}